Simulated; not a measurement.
{"title": "A matched pair for the selective deposition of Ru: Ru(dmbd)(CO)₃, with hexyne as the inhibitor, on Ru(0001) and on SiOCH", "precursor": "Ru(dmbd)(CO)₃ [tricarbonyl(2,3-dimethylbutadiene)ruthenium]", "inhibitor": "hexyne [3-hexyne]", "co-reactant": "H₂ [hydrogen]", "series": ["Selective deposition: each precursor, after hexyne [3-hexyne], on two surfaces. The first is bare Ru(0001), and the second is methylated amorphous SiO₂ (a model of SiOCH), with 2.8 Si–CH₃ and 1.4 OH per nm²", "Selective deposition: Ru(dmbd)(CO)₃ [tricarbonyl(2,3-dimethylbutadiene)ruthenium], after each inhibitor, on two surfaces. The first is bare Ru(0001), and the second is methylated amorphous SiO₂ (a model of SiOCH), with 2.8 Si–CH₃ and 1.4 OH per nm²"], "method": "Plane-wave PAW DFT, on periodic slabs. Learned potentials quenched any glass and proposed the poses and paths, and r²SCAN+rVV10 refined the lowest, so it gives the structures, bond lengths and charges. The other functionals' energies are single points on those structures, with hybrids only where the slab has a gap. A lower pose or path may exist, and only a few sorts of first reaction were searched. On a layer those were up to three sorts at what is left of the surface, and one attack on the inhibitor.", "known_errors": "Such calculations failed our test of whether they predict a measured selectivity. A kinetic rule, which we fixed beforehand, turned their energies into a call of growth on one surface, on the other, or with no selectivity. It was right for 22 of 50 published cases (44%), where always saying “no selectivity” is right for 25. Of the 25 selective cases it got 6 and had 3 backwards, and it called 9 of the other 25 selective. Where all the functionals agreed it was right for 19 of 38. On 24 further cases it got 11, as does that same guess. This tests the slabs, the energies and that rule together, and says nothing of any one energy's accuracy. The simpler comparisons of rates that are given here weren't tested themselves, and neither they nor the methods' agreement should be read as a forecast of whether or where a film grows. Each surface is one small, ideal patch, which is taken to stay as it is. A rate is that of the most reactive site that was found, however scarce, so a face with few such sites can seem as reactive as one with many. Steps, grain boundaries, dirt, later reactions, the precursor's decomposition in the gas and the growth of nuclei are left out, so a ratio of first steps' rates isn't a film's selectivity. This method's transition states missed our check against measurements: r²SCAN+rVV10 put 18 of 19, mostly of small molecules on silicon and metals, lower against the gas than experiments do, and was off by 0.38 eV on average (76% of their mean size, or 3.7 decades in a rate at 250 °C), and rev-vdW-DF2 by 0.30 eV (59%). A second check judged r²SCAN+rVV10's mean errors by pass marks that we fixed beforehand. Its measurements are mostly of small molecules, and its desorptions mostly of weakly bound ones, near 200 K. The 55 free-energy barriers to desorption from metals were 22% off, mostly too high, which passes, but is no better than guessing one value for all (rev-vdW-DF2 was 30% off, mostly too low, and misses). Without Au and Ag r²SCAN+rVV10's error is 32%, which would miss. The 31 on bare oxides and graphite were 18% off, which passes (rev-vdW-DF2 was 29% off, and misses). The 20 prefactors of desorption were 1.5 decades off, mostly too high, which only just passes, but is no better than guessing one value for all. The 16 free-energy barriers to a first reaction on metals were 26% off, mostly too low, which misses (rev-vdW-DF2 was 26% off, mostly too low, and misses). The 14 free-energy barriers to a layer's decomposition on metals were 51% off, mostly too high, which misses, and is no better than guessing one value for all (rev-vdW-DF2 was 50% off, and misses). The worst was four times too high, in a perfect layer that left its fragments no free site, and 3 more layers gave no value. The 10 chances that a precursor reacts at a collision were 4.2 decades off, too high in 8, which misses, and is no better than guessing one value for all (rev-vdW-DF2 was 4.0 decades off, too high in 8, and misses). About half of those references are our estimates from the dose that saturates a face, whereas the calculation is for its best site. The 12 chances that H₂ or CH₄ reacts at a collision with a metal were 1.6 decades off, too high in 12, which passes (rev-vdW-DF2 was 1.0 decades off, too high in 10, and passes). The 43 full layers' densities were 27% off, which misses. On metals the outcome was right for 42 of 43 molecules that react on heating, and 18 of 27 that leave whole, which misses. Another 5 of its slowest cases hadn't ended. No rate was checked for a precursor of Mo, Ru or Hf, on a native oxide, or for any precursor on a layer. The SiOCH slab may not be in its lowest form. ", "definitions": "Energies are electronic ones, in eV, with no zero-point term. A binding energy, a top and a reaction energy count from the surface and the molecule apart, and are negative where they lie lower. A reaction's top is its highest saddle, or what stands in for one, and its products may lie higher still. Its barrier is that top above the whole molecule's bound state, as it's given. No barrier was searched between that state and the gas or a path's start, so the desorption barrier is taken as the binding's size. A reaction's values are those of the site where its path was followed, and its product may lie lower at another. A table of the fastest reaction's rates takes each method's own fastest at each temperature. But on a layer each reaction's way in from the gas was followed too, and gives the top where it's the harder step. A layer's loss counts from the intact layer, with any co-reactant apart. It's that of one of the better-held molecules, so a weaker one may go sooner, and the last ones later. A method that has no value for it is given r²SCAN+rVV10's in the fates. Those and the uptakes are a freshly dosed layer's, before any co-reactant. A star marks what is bound to the surface, and ·H a molecule or ligand that has taken up a hydrogen.", "rates": {"about": "Rates are by transition-state theory, from each named method's energies on r²SCAN+rVV10's structures, with a value for each temperature. The spread is the range of the methods' logarithms. rev-vdW-DF2 and optB88-vdW are close kin, so their agreement shows little. Gases are ideal, with their translation, rigid rotation, symmetry number and spin. Calculated vibrations are r²SCAN+rVV10's harmonic ones, of the whole molecule and of the surface's light atoms that it engages. A small imaginary one counts as real, and any under 50 cm⁻¹ is raised to that. Estimated vibrations come from a rule of ours, which turns a gas's rigid motions into soft vibrations and is fitted to calculated ones, so their prefactors are only typical ones. On 919 calculated states, most of them outside that fit, it misses the free energy's thermal part by 12% on average (about 13-fold in a rate at 280 °C), and by far more with bulky ligands, so it's shifted to match a like calculated state where there is one. For a bulky precursor that is bonded or reacting on an insulator's layer, that shift instead comes from fits of ours to how tightly its structure is held, made on about 4,000 calculated states. With each face left out in turn, they miss those states' thermal part by 5% on average (about threefold in a rate at 250 °C). They're less sure in the most crowded states, and at a top that is no saddle. On a conductor's layer the same fits are used, and are less sure, since they were made on insulators. They're corrected there by half of their mean miss on the clean face, for that precursor or else for others. Every site is taken to cover 0.2 nm², to match the calculated one, to ignore its neighbours and to trap each molecule that strikes it while it's empty. Desorption follows from that by detailed balance. “At once” marks a constant over kT/h, about 10¹³ s⁻¹, where this theory fails and no spread is given. A reaction's rate is how fast an unreacted site is converted for good, if that were its only reaction. A product can fall back until its by-product leaves, or until a further step uses it up, which is assumed to take a second. Only the time that a site spends unreacted is counted, so a rate can exceed that step's. A reaction with no barrier, whose product lies below the bound molecule, is taken straight from the gas, with no wait as that molecule, so its rate is an upper limit. A layer's group that leaves as a molecule counts as lost only once it's in the gas. An H atom that splits off an arriving molecule on a metal is assumed not to return. The rate includes the wait for a molecule, so it can't exceed the collisions, and methods that all reach that limit may still differ on the barrier. Tunnelling, other conformers and a weakly bound molecule's free gliding are left out, so the spread isn't the whole error. These are single steps on an ideal face, and not rates of growth.", "celsius": [150, 250, 350], "pressures_Pa": {"precursor": 10, "inhibitor": 100, "co-reactant": 100}}, "surfaces": {"Ru(0001)": {"is": "bare Ru(0001)", "work_function_eV": {"r²SCAN+rVV10": 5.15}}, "SiOCH": {"is": "methylated amorphous SiO₂ (a model of SiOCH), with 2.8 Si–CH₃ and 1.4 OH per nm²", "note": "This is one patch of 1.5 nm² of one glass, whose sites differ from each other and from other patches'. It has strained small rings, and hollows about 5 Å deep. Its methyls are all on top, where a real low-k film also has them inside, and often pores.", "slab's_band_edges_from_the_vacuum_eV": {"r²SCAN+rVV10": {"highest_filled": -7.73, "lowest_empty": -1.43}, "HSE06-D3(BJ)": {"highest_filled": -8.57, "lowest_empty": -1.24}}}}, "precursor_on_the_clean_surfaces": {"Ru(0001)": {"cell": "1.01 nm², 64 atoms before the gas, 3×3 k-points and 540 eV", "whole_molecule": {"shortest_distances_Å": {"its C to the face's Ru": 2.13, "its O to the face's Ru": 2.13, "its Ru to the face's Ru": 2.76}, "its_most_stretched_bond": "C–O, by 9%", "bader_charge_of_the_bound_molecule_e": -1.48, "binding_energy_eV": {"r²SCAN+rVV10": -4.14, "rev-vdW-DF2": -3.49, "optB88-vdW": -3.22, "spread": "0.92 eV (22%)"}, "vibrations": "calculated", "desorption": {"log10_prefactor_per_second_at_250_C": 20.8, "log10_rate_constant_per_second": {"r²SCAN+rVV10": [-28.4, -19.0, -12.6], "rev-vdW-DF2": [-20.7, -12.7, -7.4], "optB88-vdW": [-17.4, -10.1, -5.1], "spread": [11.0, 8.9, 7.5]}}}, "fastest_reaction_by_r²SCAN+rVV10_at_250_C": {"equation": "Ru(dmbd)(CO)₃ → Ru(dmbd)(CO)₂* + CO*", "doubts": ["Some of these results are doubtful; see the notes after them."], "sort": "scission of its Ru–CO bond", "bader_charge_of_the_gas's_atoms_at_its_end_e": -1.04, "reaction_energy_eV": {"r²SCAN+rVV10": -4.6, "rev-vdW-DF2": -3.95, "optB88-vdW": -3.8, "spread": "0.80 eV (17%)"}, "vibrations": "calculated", "notes_on_the_results": {"doubts": ["No barrier was found on the path to its product, so its rate is an upper limit.", "Its reaction energy is that of a lower form of the product, to which no way was calculated."]}}, "log10_rate_of_the_fastest_reaction_per_site_per_second": {"r²SCAN+rVV10": [4.2, 4.1, 4.1], "rev-vdW-DF2": [4.2, 4.1, 4.1], "optB88-vdW": [4.2, 4.1, 4.1], "spread": [0.0, 0.0, 0.0]}, "other_reactions": [{"equation": "Ru(dmbd)(CO)₃ → C₉H₉O₃Ru* + H*, by C–H scission", "doubts": ["Some of these results are doubtful; see the notes after them."], "r²SCAN+rVV10": {"top_eV": -3.85, "reaction_energy_eV": -4.82}, "notes_on_the_results": {"doubts": ["In its product's settled form a further bond (Ru–C) is 43% longer than in the gas, and so has all but parted.", "Its reaction energy is that of a lower form of the product, to which no way was calculated."]}}]}, "SiOCH": {"cell": "1.45 nm², 109 atoms before the gas, 1×1 k-points and 540 eV", "whole_molecule": {"shortest_distances_Å": {"its O to the face's H": 2.14}, "bader_charge_of_the_bound_molecule_e": 0.0, "binding_energy_eV": {"r²SCAN+rVV10": -0.69, "rev-vdW-DF2": -0.59, "optB88-vdW": -0.89, "HSE06-D3(BJ)": -0.77, "ωB97M-V": -0.72, "spread": "0.30 eV (43%)"}, "vibrations": "calculated", "desorption": {"log10_rate_constant_per_second": {"r²SCAN+rVV10": [11.8, "at once", "at once"], "rev-vdW-DF2": [12.9, "at once", "at once"], "optB88-vdW": [9.3, 11.1, 12.3], "HSE06-D3(BJ)": [10.8, 12.3, "at once"], "ωB97M-V": [11.3, 12.7, "at once"], "spread": [3.6, null, null]}}}, "fastest_reaction_by_r²SCAN+rVV10_at_250_C": {"equation": "O–H* + Ru(dmbd)(CO)₃ → O–Ru(CO)₃(dmbd·H)*", "doubts": ["Some of these results are doubtful; see the notes after them."], "sort": "addition of the face's O–H to its dmbd ligand and its Ru", "lengths_at_its_top_Å": {"O–H, parting": 1.56, "H–C, forming": 1.22, "Ru–O, forming": 2.97}, "bader_charge_of_the_gas's_atoms_at_its_end_e": 0.7, "barrier_eV": {"r²SCAN+rVV10": 1.22, "rev-vdW-DF2": 1.19, "optB88-vdW": 1.19, "HSE06-D3(BJ)": 1.28, "ωB97M-V": 1.23, "spread": "0.09 eV (7%)"}, "top_eV": {"r²SCAN+rVV10": 0.53, "rev-vdW-DF2": 0.6, "optB88-vdW": 0.3, "HSE06-D3(BJ)": 0.51, "ωB97M-V": 0.5, "spread": "0.30 eV (57%)"}, "reaction_energy_eV": {"r²SCAN+rVV10": -0.7, "rev-vdW-DF2": -0.55, "optB88-vdW": -0.91, "HSE06-D3(BJ)": -0.66, "ωB97M-V": -0.73, "spread": "0.36 eV (51%)"}, "vibrations": "calculated", "log10_prefactor_per_second_at_250_C": 12.1, "notes_on_the_results": {"doubts": ["By r²SCAN+rVV10 at 250 °C its product mostly falls back, so its rate rests on the assumed further step, and would be higher if that is quicker.", "A path with a saddle 0.34 eV lower was passed over, for its poorer product or its other stages."]}}, "log10_rate_of_the_fastest_reaction_per_site_per_second": {"r²SCAN+rVV10": [-9.1, -9.5, -9.6], "rev-vdW-DF2": [-10.1, -10.9, -9.9], "optB88-vdW": [-6.3, -7.4, -7.6], "HSE06-D3(BJ)": [-9.0, -9.9, -9.7], "ωB97M-V": [-8.7, -9.1, -9.5], "spread": [3.8, 3.5, 2.3]}, "other_reactions": [{"equation": "Ru(dmbd)(CO)₃ → Ru(dmbd)(CO)₂* + CO", "r²SCAN+rVV10": {"top_eV": 0.94, "reaction_energy_with_the_by_product_in_the_gas_eV": 1.06}}]}}, "inhibitor_on_the_clean_surfaces": {"Ru(0001)": {"cell": "1.01 nm², 64 atoms before the gas, 3×3 k-points and 510 eV", "whole_molecule": {"shortest_distances_Å": {"its C to the face's Ru": 2.1}, "its_most_stretched_bond": "C–C, by 18%", "bader_charge_of_the_bound_molecule_e": -0.62, "binding_energy_eV": {"r²SCAN+rVV10": -3.57, "rev-vdW-DF2": -3.21, "optB88-vdW": -3.04, "spread": "0.53 eV (15%)"}, "vibrations": "calculated", "desorption": {"log10_prefactor_per_second_at_250_C": 18.8, "log10_rate_constant_per_second": {"r²SCAN+rVV10": [-23.7, -15.5, -10.0], "rev-vdW-DF2": [-19.3, -12.0, -7.1], "optB88-vdW": [-17.3, -10.4, -5.7], "spread": [6.4, 5.1, 4.3]}}}, "fastest_reaction_by_r²SCAN+rVV10_at_250_C": {"equation": "hexyne → C₆H₉* + H*, by C–H scission", "doubts": ["Some of these results are doubtful; see the notes after them."], "sort": "scission of one of its C–H bonds", "lengths_at_its_top_Å": {"C–H, parting": 1.59}, "bader_charge_of_the_gas's_atoms_at_its_end_e": -0.98, "barrier_eV": {"r²SCAN+rVV10": 0.36, "rev-vdW-DF2": 0.35, "optB88-vdW": 0.42, "spread": "0.07 eV (19%)"}, "top_eV": {"r²SCAN+rVV10": -3.21, "rev-vdW-DF2": -2.86, "optB88-vdW": -2.62, "spread": "0.59 eV (18%)"}, "reaction_energy_eV": {"r²SCAN+rVV10": -3.83, "rev-vdW-DF2": -3.44, "optB88-vdW": -3.21, "spread": "0.62 eV (16%)"}, "vibrations": "calculated", "log10_prefactor_per_second_at_250_C": 13.2, "notes_on_the_results": {"doubts": ["By r²SCAN+rVV10 at 250 °C its H could return within a second, so its rate holds only if that H is carried off.", "Its reaction energy is that of a lower form of the product, to which no way was calculated."]}}, "log10_rate_of_the_fastest_reaction_per_site_per_second": {"r²SCAN+rVV10": [5.5, 5.4, 5.4], "rev-vdW-DF2": [5.5, 5.4, 5.4], "optB88-vdW": [5.5, 5.4, 5.4], "spread": [0.0, 0.0, 0.0]}}}, "inhibitor_layers": {"Ru(0001)": {"form": "a layer of C₆H₉ from hexyne, held by C–Ru bonds (hexyne → C₆H₉* + ½ H₂)", "molecules_in_the_cell": 5, "molecules_per_nm2": 3.2, "height_Å": 4.8, "bonds_to_the_face": {"C–Ru": {"for_each_molecule": 6.4, "mean_Å": 2.18}}, "share_of_the_face_hidden_from_above": 0.94, "widest_opening_from_above_Å": 0.9, "widest_opening_with_one_missing_Å": 1.8, "energy_of_adding_the_first_eV": {"r²SCAN+rVV10": -3.16, "rev-vdW-DF2": -2.88, "optB88-vdW": -2.71, "spread": "0.45 eV (14%)"}, "loss_by_H₂": {"equation": "C₆H₉* + H₂ → hexyne + H*", "doubts": ["Some of these results are doubtful; see the notes after them."], "note": "Its top isn't given, as no sound one was located.", "reaction_energy_with_the_by_product_in_the_gas_eV": {"r²SCAN+rVV10": 1.73, "rev-vdW-DF2": 1.53, "optB88-vdW": 1.47, "spread": "0.26 eV (15%)"}, "vibrations": "calculated", "log10_rate_per_molecule_per_second": {"r²SCAN+rVV10": [-13.5, -7.6, -4.6], "rev-vdW-DF2": [-9.5, -5.5, -3.0], "optB88-vdW": [-8.5, -4.9, -2.5], "spread": [5.0, 2.7, 2.1]}, "notes_on_the_results": {"doubts": ["One of its bonds parts where no saddle was located, so its saddle is that of another stage.", "The layer is crowded, in that its weakest molecule gains 1.7 eV less than a lone one in r²SCAN+rVV10. Any one molecule's loss can relieve that, so a fast loss may only thin the layer."]}}}, "SiOCH": {"no_layer": "No layer was built, since by r²SCAN+rVV10 the whole molecule leaves within a second even at 100 °C, and no reaction that was found would leave a lasting product within an hour at 1 kPa and up to 400 °C."}}, "precursor_on_a_full_layer": {"Ru(0001)": {"cell": "1.57 nm², with 175 atoms in the slab and its layer, 2×2 k-points and a cutoff of 540 eV", "not_searched": ["No attack on the inhibitor was searched, since none of the usual sorts suits it and this precursor."], "whole_molecule": {"shortest_distances_Å": {"its O to an inhibitor's H": 2.54}, "height_of_its_Ru_above_the_undisturbed_layer's_highest_heavy_atom_Å": 2.8, "bader_charge_of_the_bound_molecule_e": -0.01, "binding_energy_eV": {"r²SCAN+rVV10": -0.5, "rev-vdW-DF2": -0.37, "optB88-vdW": -0.57, "spread": "0.20 eV (40%)"}, "vibrations": "estimated", "desorption": {"log10_rate_constant_per_second": {"r²SCAN+rVV10": ["at once", "at once", "at once"], "rev-vdW-DF2": ["at once", "at once", "at once"], "optB88-vdW": ["at once", "at once", "at once"]}}}, "fastest_reaction_by_r²SCAN+rVV10_at_250_C": {"equation": "Ru(dmbd)(CO)₃ → Ru(dmbd)(CO)₂* + CO*", "sort": "scission of its Ru–CO bond", "lengths_at_its_top_Å": {"Ru–C, parting": 3.17}, "barrier_eV": {"r²SCAN+rVV10": 1.9, "rev-vdW-DF2": 1.97, "optB88-vdW": 1.82, "spread": "0.15 eV (8%)"}, "top_eV": {"r²SCAN+rVV10": 1.4, "rev-vdW-DF2": 1.59, "optB88-vdW": 1.25, "spread": "0.34 eV (24%)"}, "reaction_energy_eV": {"r²SCAN+rVV10": -0.58, "rev-vdW-DF2": -0.37, "optB88-vdW": -0.55, "spread": "0.21 eV (36%)"}, "vibrations": "estimated", "log10_prefactor_per_second_at_250_C": 12.3}, "log10_rate_of_the_fastest_reaction_per_site_per_second": {"r²SCAN+rVV10": [-19.0, -15.8, -13.6], "rev-vdW-DF2": [-21.3, -17.7, -15.2], "optB88-vdW": [-17.3, -14.4, -12.5], "spread": [4.0, 3.3, 2.7]}, "other_reactions": [{"equation": "Ru(dmbd)(CO)₃ → C₉H₉O₃Ru* + H*, by C–H scission", "doubts": ["Some of these results are doubtful; see the notes after them."], "r²SCAN+rVV10": {"top_eV": 1.65, "reaction_energy_eV": 0.93}, "notes_on_the_results": {"doubts": ["Its product has a RuC₉H₉O₃ with no bond to the face or the layer. Whether that would stay wasn't calculated.", "The search moved inhibitors by up to 2.1 Å across the face, and the energies include that. No barrier to those moves was calculated, so the layer may block more than this shows."]}}]}}, "precursor_on_a_layer_with_one_molecule_missing": {"Ru(0001)": {"cell": "1.57 nm², with 160 atoms in the slab and its layer, 2×2 k-points and a cutoff of 540 eV", "not_searched": ["No attack on the inhibitor was searched, since none of the usual sorts suits it and this precursor.", "The products of scission of its Ru–CO bond didn't keep their bonds as DFT relaxed them."], "whole_molecule": {"shortest_distances_Å": {"its H to an inhibitor's H": 2.18}, "height_of_its_Ru_above_the_undisturbed_layer's_highest_heavy_atom_Å": 3.2, "bader_charge_of_the_bound_molecule_e": -0.02, "binding_energy_eV": {"r²SCAN+rVV10": -0.55, "rev-vdW-DF2": -0.46, "optB88-vdW": -0.67, "spread": "0.21 eV (38%)"}, "vibrations": "estimated", "desorption": {"log10_rate_constant_per_second": {"r²SCAN+rVV10": ["at once", "at once", "at once"], "rev-vdW-DF2": ["at once", "at once", "at once"], "optB88-vdW": [11.7, "at once", "at once"]}}}, "fastest_reaction_by_r²SCAN+rVV10_at_250_C": {"equation": "Ru(dmbd)(CO)₃ → C₉H₉O₃Ru* + H*, by C–H scission", "doubts": ["Some of these results are doubtful; see the notes after them."], "sort": "scission of one of its C–H bonds", "lengths_at_its_top_Å": {"C–H, parting": 1.67}, "barrier_eV": {"r²SCAN+rVV10": 1.28, "rev-vdW-DF2": 1.46, "optB88-vdW": 1.52, "spread": "0.24 eV (19%)"}, "top_eV": {"r²SCAN+rVV10": 0.73, "rev-vdW-DF2": 1.0, "optB88-vdW": 0.85, "spread": "0.27 eV (37%)"}, "reaction_energy_eV": {"r²SCAN+rVV10": 0.6, "rev-vdW-DF2": 0.82, "optB88-vdW": 0.62, "spread": "0.22 eV (37%)"}, "vibrations": "estimated", "log10_prefactor_per_second_at_250_C": 11.6, "notes_on_the_results": {"doubts": ["By r²SCAN+rVV10 at 250 °C its H could return within a second, so its rate holds only if that H is carried off.", "Its product has a RuC₉H₉O₃ with no bond to the face or the layer. Whether that would stay wasn't calculated."]}}, "log10_rate_of_the_fastest_reaction_per_site_per_second": {"r²SCAN+rVV10": [-10.6, -9.2, -8.1], "rev-vdW-DF2": [-13.8, -11.7, -10.3], "optB88-vdW": [-12.0, -10.3, -9.1], "spread": [3.2, 2.5, 2.2]}}}, "comparison": {"about": "These are calculated steps on ideal slabs, and no forecast of whether or where a film grows, even where the methods agree. A rule that we built on such steps called 22 of 50 published cases of selective deposition rightly (44%), where always saying “no selectivity” gets 25. What follows comes from the same states as the rates above. The precursor's uptake is how often an empty site gains it for at least a second. Where the bound molecule stays that long, every collision is assumed to count, less any that a calculated saddle before that state turns back. Otherwise it's the collisions times the chance of its likeliest reaction that leaves its central atom there. It has a range where a product can fall back or carry that atom off, or where the whole molecule, if it ignored its neighbours, would fill most sites but leaves within a second, as the further step that uses that state up takes a second or no time. Where r²SCAN+rVV10 has a by-product leave within that second, its calculated exit is the further step, and gives no range. By our own criterion the inhibitor stays where a lone molecule takes the layer's form within 100 s at 100 Pa, and then can't return to the gas within a second. A form that loses an H to a metal, or an acidic one to a bare metallic nitride's N or a metal's adsorbed O (whose hop to the metal is assumed), stays instead unless it's over 0.2 eV uphill in free energy, with that H adsorbed or gone as H₂ at 0.1 Pa, and always where we lack the H's energy. The layer is then taken to be complete, unless heat removes one of its molecules, or takes one over the top of a scission on a metal (other than a β hydrogen's), within a second, which may only thin it, and the precursor then has no rate. Nor has it where a form that wouldn't last crosses such a top, or loses one of two fragments other than H, sooner than it returns to the gas. Otherwise, where no form stays the surface is taken to be clean, though a few molecules may still break there, and where only another form does, whose layer wasn't calculated, the precursor has no rate. A layer is full by our own cut-off on what a further molecule gains, and a missing molecule's site is as it was before the inhibitor came. Further bonds, cross-links and reactions of a molecule's leftover ligands are left out, and only a few sorts of loss were searched. A form that has given off a by-product is assumed not to return, though on a hydroxylated oxide it might, by taking a neighbouring OH's proton.", "the_inhibitor's_fate": {"Ru(0001)": {"note": "These leave out its decomposition, which has no calculated rate.", "r²SCAN+rVV10": ["stays unless it decomposes", "stays unless it decomposes", "stays unless it decomposes"], "rev-vdW-DF2": ["stays unless it decomposes", "stays unless it decomposes", "stays unless it decomposes"], "optB88-vdW": ["stays unless it decomposes", "stays unless it decomposes", "stays unless it decomposes"]}, "SiOCH": {"r²SCAN+rVV10": ["reacts too slowly to stay", "reacts too slowly to stay", "reacts too slowly to stay"], "rev-vdW-DF2": ["reacts too slowly to stay", "reacts too slowly to stay", "reacts too slowly to stay"], "optB88-vdW": ["reacts too slowly to stay", "reacts too slowly to stay", "reacts too slowly to stay"], "HSE06-D3(BJ)": ["reacts too slowly to stay", "reacts too slowly to stay", "reacts too slowly to stay"], "ωB97M-V": ["reacts too slowly to stay", "reacts too slowly to stay", "reacts too slowly to stay"]}}, "log10_of_the_precursor's_uptake_on_Ru(0001)_over_that_on_SiOCH": {"without the inhibitor": {"r²SCAN+rVV10": [13.3, "12.0 to 13.6", "11.1 to 13.7"], "rev-vdW-DF2": [14.3, "12.6 to 15.0", "11.6 to 14.0"], "optB88-vdW": [10.5, "9.7 to 11.5", "9.2 to 11.7"], "spread": [3.8, 3.5, 2.4]}}, "at_250_C": {"the inhibitor": "By r²SCAN+rVV10, on Ru(0001) the inhibitor stays unless it decomposes, and on SiOCH it reacts too slowly to stay. On Ru(0001) one more molecule would still lower the free energy, by about 0.1 eV, so a real layer may be denser, and may block better. On Ru(0001) no rate is given for the layer's loss by heat. The film's own surface is like Ru(0001), so in this model further doses of the inhibitor would fare on the film as they do there.", "without the inhibitor": "By r²SCAN+rVV10, on Ru(0001) the precursor binds by 4.1 eV and stays, and is assumed to be taken up at every collision, which is an upper limit, as any barrier on its way in is left out. On SiOCH the precursor is taken up by reacting (O–H* + Ru(dmbd)(CO)₃ → O–Ru(CO)₃(dmbd·H)*), at about 10^-9 s⁻¹, or at about 10^-8 s⁻¹ if that product, which can fall back, is used up at once. On SiOCH that reaction may have an easier way than the one that is given, so the rate may be too low. Its calculated uptake is at least tenfold faster on Ru(0001) by all 3 methods."}}}